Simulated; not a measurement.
{"formula": "Li2CeHgSe4", "space_group": "P2/m", "property": "refractive index and optical absorption", "method": {"name": "r²SCAN by independent particles, moved to HSE06's gap, without excitons, local fields, phonons or spin–orbit coupling", "program": "dft", "known_error": "In our tests on 54 crystals with direct gaps over 1.2 eV, it missed the refractive index measured below the gap by 3% on average, while Abbe numbers were about a quarter too high, and absorption near the edge was often only half the measured."}, "notes": ["The onsets share the error of HSE06's gap. In our three tests on gaps that end in an empty f level, HSE06 without spin–orbit coupling lay 0 to 1.1 eV above the measured optical gap.", "Coordinates of k are in the reciprocal axes of the conventional cell.", "The remaining notes are on the crystal's structure and ground state.", "r²SCAN leaves the 4f electron of trivalent Ce at the Fermi level, which can make an insulator a metal. A partly filled 4f shell has several states in r²SCAN, and a calculation can end in one that is up to 0.1 eV per atom above the lowest.", "With spin–orbit coupling a gap in r²SCAN is usually too narrow, so it needn't be nearer the real one than the gap without."], "caution": "Some of these results are doubtful; see the notes after them.", "values": {"refractive_index_at_long_wavelengths": 3.07, "electronic_permittivity": 9.44, "refractive_index_at_589_nm": 3.23, "refractive_index_at_589_nm_by_polarisation": {"at 17° from a": 2.73, "at 38° from c": 3.34, "along b": 3.56}, "birefringence_at_long_wavelengths": 0.239, "birefringence_at_589_nm": 0.834, "abbe_number": null, "onset_of_direct_absorption_at_1_per_μm_eV": 1.1, "onset_above_band_gap_eV": 0.14, "onset_of_direct_absorption_at_10_per_μm_eV": 1.44, "direct_absorption_at_589_nm_per_μm": 10, "efficiency_of_an_ideal_solar_cell_0.5_μm_thick_by_direct_absorption_percent": 27.0}, "structure": {"cell": {"a": 6.965, "b": 4.094, "c": 6.985, "beta": 111.07}, "sites": [["Li", "1a", 0, 0, 0], ["Li", "1e", 0.5, 0.5, 0], ["Ce", "1f", 0, 0.5, 0.5], ["Hg", "1g", 0.5, 0, 0.5], ["Se", "2m", 0.234, 0, 0.7702], ["Se", "2n", 0.2579, 0.5, 0.2585]], "relaxed_in": "r²SCAN", "starting_structure": "a calculated one from the Alexandria database"}, "ground_state": {"method": "r²SCAN", "program": "dft", "energy_above_hull_meV_per_atom": 85, "magnetic_order": "none"}, "notes_on_the_results": {"notes": ["Every transition is moved up by 0.58 eV, which makes the least direct gap 0.97 eV, as in HSE06. That is also its band gap, to within 0.02 eV.", "The transition across r²SCAN's least direct gap, at the zone-boundary point k = (0, 0.5, 0), is forbidden or nearly so: its Kane energy 2|p|²/m is under 0.01 eV. No transition at that point up to 3.0 eV higher has a mean Kane energy of 1 eV.", "Some polarisation reaches 1 per μm at 1.08 eV, and at 1.17 eV all of them do, a spread of 0.09 eV. The first polarisation lies at 42° from a and the last at 18° from c, 87° apart.", "Up to 8 eV, the mean ε₂, smoothed by 0.1 eV, has peaks of 5.7 at 1.6 eV, 9.4 at 4.0 eV and 9.6 at 6.7 eV.", "Light of 589 nm lies above the direct gap, so the index there is the real part of a complex one, which we haven't tested and which can change fast with the wavelength. The mean index rises by 0.0434 from 656 to 486 nm, for an Abbe number of 51.5, which doesn't count, since the crystal absorbs at or near those wavelengths.", "Sunlight (AM1.5G) offers 50.8 mA/cm² above the band gap of 0.95 eV, of which a film 500 nm thick on a mirror, with no reflection at its front, absorbs 44.3. With only the radiative loss of a perfect absorber with that gap, a film's efficiency would be 27.0%. That is as uncertain as the absorption near the edge.", "The shift exceeds the gap that it corrects, so the strength of the absorption near the edge is uncertain. If p, d or f levels of Hg form a band edge, spin–orbit coupling mixes them, which can brighten a weak or forbidden transition, though not one that parity forbids, and can shrink the spread between polarisations. r²SCAN misplaces the f levels of Ce, so the transitions from or to them are unreliable.", "Spin–orbit coupling, which is left out, narrows the least direct gap by 0.11 eV, and may move the onsets by as much.", "The remaining notes are on the crystal's structure and ground state.", "In r²SCAN, a gap as narrow as this crystal's is often half the real one, or less.", "Its Ce comes out tetravalent, with no moment, which is doubtful in a compound without N, O, F or Cl: in our tests Ce was trivalent in all 30 such compounds that had a gap and a measured structure, though most of their formulas ask for that. So the real crystal, if it exists, may have moments on Ce, and then a narrower gap or none, whatever the method's usual error."]}, "run_times": {"this_property": ["HSE06 single point with band energies (8 atoms, 80 k-points, bands at 6 k-points): 2.1 min on 16 vCPUs (Intel Xeon).", "HSE06 single point (8 atoms, 80 k-points): 67 s on 16 vCPUs (Intel Xeon).", "r²SCAN single point with independent-particle optics (8 atoms, 180 k-points, 98 bands, k·p interpolation between the k-points): 66 s on 4 vCPUs (Intel Xeon).", "r²SCAN single point with independent-particle optics (8 atoms, 180 k-points, 1 k-point for the optics, 23 empty bands): 47 s on 4 vCPUs (Intel Xeon).", "Together these used 60 vCPU-minutes."]}}